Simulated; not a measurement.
{"material": "Li(110) on ReB₂(10−10) (rhenium diboride structure)", "family": "metal films on borides", "design": {"metal": "Li(110)", "substrate": "ReB2(10-10)"}, "interface": "Li(110) on ReB₂(10−10) (rhenium diboride structure)", "metal_structure": "bcc", "model": "A clean film on a clean face, at 0 K. It is strained to a common cell with at least six of its atoms to a layer, and never to a smaller one or a multiple of that, even where the two lattices match, so it usually meets the face at many different sites. The work of adhesion is the work to part them, or twice the metal's surface energy if that is less. The contact angle follows from it by the Young–Dupré equation.", "method": "r²SCAN+rVV10 with PAW at 450 eV, in the DFT code. The learned potential PET-MAD searched for the face's reconstruction and the film's placing, and DFT relaxed the lowest that it found, with the ceramic's lower half held and the film's outer layers rigid. There is no dipole correction. Each material's crystal and surface energy, and an insulator's band edges, were calculated once beforehand, and aren't among this design's timed runs.", "check_against_measurements": {"summary": "The work of adhesion was compared with published wetting, mostly read at second hand (Samsonov 1973, Passerone 2006 and 2007, and others). Nearly all is of liquid drops, whose works were divided by 0.78, the median ratio of the liquids' measured tensions to the calculated surface energies. On 18 pairs, changes were 1.21 J/m² off, against 1.36 for predicting none. All 18 were calculated to wet fully, though 13 were measured at over 90°, perhaps on oxidised faces. Each value is then twice the metal's surface energy, whatever the substrate. With one disputed pair, Cu on TiB₂, the method is no better than predicting no change. The height is unchecked. Those pairs are all on TiB₂, ZrB₂ and HfB₂, so the other borides are unchecked, as are films of Sb, Bi and compounds.", "properties": {"work of adhesion": {"bar": "missed, with an error in a change of 1.21 J/m² where at most 0.45 was allowed, and 55% of signs right where 80% were needed", "least_change_taken_as_resolved": "1.3 J/m²"}}}, "caution": "Some of these results are doubtful; see the notes after them.", "work_of_adhesion_J_per_m2": 1.1, "work_to_part_J_per_m2": 3.14, "work_to_part_before_sides_relax_J_per_m2": 3.49, "work_to_part_by_PET_MAD_J_per_m2": 2.7, "given_back_as_sides_relax_J_per_m2": {"film": 0.28, "ceramic": 0.07}, "contact_angle_degrees": 0, "metal_surface_energy_J_per_m2": 0.55, "ceramic_surface_energy_mean_of_both_faces_J_per_m2": 3.74, "first_layer_above_highest_ceramic_atom_angstrom": 1.66, "first_layer_to_nearest_ceramic_atom": {"Li–Re": {"least_angstrom": 2.67, "mean_angstrom": 2.78, "film_atoms": 10, "film_atoms_near_the_least": 10, "near_means_within_angstrom": 0.35}, "Li–B": {"least_angstrom": 2.25, "mean_angstrom": 2.3, "film_atoms": 10, "film_atoms_near_the_least": 10, "near_means_within_angstrom": 0.35}}, "in_the_top_angstrom_of_a_cell_of_the_bare_face": "2 Re and 4 B", "area_angstrom2": 86.4, "film_principal_strains": [0.0152, -0.0026], "angle_as_laid_between_film_shortest_in_plane_bond_and_face_shortest_repeat_degrees": 29.8, "k_mesh": [5, 2, 1], "crystals": ["ReB₂ is indexed in P63/mmc, with a = 2.897 Å, c = 7.457 Å, as DFT relaxed it. It started from the Crystallography Open Database's entry 2310090, which PET-MAD relaxed first."], "structure_relaxed_by_PET_MAD": {"cell_angstrom": [[-5.794, 0.0, 0.0], [-2.897, -14.914, 0.0], [0.0, 0.0, 28.357]], "elements": ["Re", "Re", "Re", "Re", "B", "B", "B", "B", "B", "B", "B", "B", "Re", "Re", "Re", "Re", "B", "B", "B", "B", "B", "B", "B", "B", "Re", "Re", "Re", "Re", "B", "B", "B", "B", "B", "B", "B", "B", "Re", "Re", "Re", "Re", "B", "B", "B", "B", "B", "B", "B", "B", "Re", "Re", "Re", "Re", "B", "B", "B", "B", "B", "B", "B", "B", "Re", "Re", "Re", "Re", "B", "B", "B", "B", "B", "B", "B", "B", "Re", "Re", "Re", "Re", "B", "B", "B", "B", "B", "B", "B", "B", "Re", "Re", "Re", "Re", "B", "B", "B", "B", "B", "B", "B", "B", "Li", "Li", "Li", "Li", "Li", "Li", "Li", "Li", "Li", "Li", "Li", "Li", "Li", "Li", "Li", "Li", "Li", "Li", "Li", "Li", "Li", "Li", "Li", "Li", "Li", "Li", "Li", "Li", "Li", "Li", "Li", "Li", "Li", "Li", "Li", "Li", "Li", "Li", "Li", "Li"], "positions_angstrom": [[-5.793, -5.593, 5.502], [-2.896, -5.593, 5.502], [-5.793, -13.05, 5.502], [-2.896, -13.05, 5.502], [-5.793, -3.385, 5.5], [-2.896, -3.385, 5.5], [-5.793, -10.842, 5.5], [-2.896, -10.842, 5.5], [-5.793, -0.344, 5.502], [-2.896, -0.344, 5.502], [-5.793, -7.801, 5.502], [-2.896, -7.801, 5.502], [-4.345, -1.865, 6.213], [-1.448, -1.865, 6.213], [-4.345, -9.322, 6.213], [-7.242, -9.322, 6.213], [-4.345, -4.083, 6.113], [-1.447, -4.083, 6.113], [-4.345, -11.54, 6.113], [-7.242, -11.54, 6.113], [-4.345, -7.103, 6.113], [-1.447, -7.103, 6.113], [-4.345, -14.56, 6.113], [-7.242, -14.56, 6.113], [-4.346, -5.593, 7.865], [-1.448, -5.593, 7.865], [-4.346, -13.05, 7.865], [-7.243, -13.05, 7.865], [-4.346, -3.378, 7.872], [-1.448, -3.378, 7.872], [-4.346, -10.835, 7.872], [-7.243, -10.835, 7.872], [-4.346, -0.35, 7.872], [-1.448, -0.35, 7.872], [-4.346, -7.807, 7.872], [-7.243, -7.807, 7.872], [-5.794, -1.864, 8.704], [-2.897, -1.864, 8.704], [-5.794, -9.321, 8.704], [-2.897, -9.321, 8.704], [-5.794, -4.087, 8.704], [-2.897, -4.087, 8.704], [-5.794, -11.544, 8.704], [-2.897, -11.544, 8.704], [-5.794, -7.098, 8.704], [-2.897, -7.098, 8.704], [-5.794, -14.555, 8.704], [-2.897, -14.555, 8.704], [-5.793, -5.593, 10.414], [-2.896, -5.593, 10.414], [-5.793, -13.05, 10.395], [-2.896, -13.05, 10.395], [-5.793, -3.372, 10.394], [-2.896, -3.374, 10.391], [-5.796, -10.823, 10.381], [-2.898, -10.824, 10.381], [-5.793, -0.362, 10.382], [-2.895, -0.36, 10.381], [-5.796, -7.811, 10.392], [-2.899, -7.811, 10.392], [-4.341, -1.87, 11.218], [-1.448, -1.87, 11.218], [-4.346, -9.318, 11.217], [-7.247, -9.318, 11.217], [-4.344, -4.086, 11.238], [-1.448, -4.086, 11.238], [-4.347, -11.532, 11.203], [-7.244, -11.532, 11.201], [-4.348, -7.098, 11.24], [-1.451, -7.098, 11.24], [-4.345, -14.566, 11.203], [-7.242, -14.566, 11.202], [-4.344, -5.593, 12.953], [-1.447, -5.594, 12.95], [-4.344, -13.049, 12.862], [-7.24, -13.049, 12.861], [-4.337, -3.361, 12.924], [-1.444, -3.361, 12.924], [-4.348, -10.835, 12.898], [-7.247, -10.834, 12.897], [-4.339, -0.351, 12.895], [-1.445, -0.35, 12.896], [-4.35, -7.825, 12.926], [-7.249, -7.825, 12.924], [-5.788, -1.838, 13.64], [-2.889, -1.836, 13.656], [-5.8, -9.349, 13.64], [-2.903, -9.35, 13.654], [-5.79, -4.031, 13.685], [-2.888, -4.03, 13.687], [-5.799, -11.528, 13.594], [-2.899, -11.53, 13.593], [-5.802, -7.154, 13.691], [-2.905, -7.156, 13.688], [-5.79, -14.572, 13.59], [-2.892, -14.573, 13.585], [-7.27, -7.964, 15.434], [-4.392, -7.96, 15.435], [-8.697, -5.59, 15.41], [-7.252, -11.127, 15.323], [-10.153, -11.135, 15.314], [-10.098, -18.099, 15.449], [-7.237, -14.982, 15.312], [-10.123, -14.952, 15.306], [-8.704, -20.494, 15.44], [-13.008, -18.153, 15.417], [-8.937, -9.342, 17.648], [-6.749, -7.233, 18.092], [-4.078, -6.441, 18.01], [-8.736, -12.403, 17.886], [-5.965, -10.222, 17.93], [-11.408, -16.556, 17.6], [-8.573, -15.528, 17.997], [-5.789, -13.406, 17.797], [-10.594, -19.449, 18.019], [-7.919, -18.608, 18.054], [-7.843, -9.881, 20.4], [-5.236, -8.39, 20.4], [-8.422, -6.899, 20.4], [-7.264, -12.864, 20.4], [-10.45, -11.373, 20.4], [-9.292, -17.338, 20.4], [-6.684, -15.847, 20.4], [-9.871, -14.356, 20.4], [-8.712, -20.321, 20.4], [-11.899, -18.83, 20.4], [-9.436, -9.136, 22.857], [-6.829, -7.644, 22.857], [-4.222, -6.153, 22.857], [-8.857, -12.118, 22.857], [-6.25, -10.627, 22.857], [-10.885, -16.593, 22.857], [-8.278, -15.101, 22.857], [-5.67, -13.61, 22.857], [-10.306, -19.575, 22.857], [-7.698, -18.084, 22.857]]}, "structure_relaxed_by_DFT": {"cell_angstrom": [[-5.794, 0.0, 0.0], [-2.897, -14.914, 0.0], [0.0, 0.0, 28.357]], "elements": ["Re", "Re", "Re", "Re", "B", "B", "B", "B", "B", "B", "B", "B", "Re", "Re", "Re", "Re", "B", "B", "B", "B", "B", "B", "B", "B", "Re", "Re", "Re", "Re", "B", "B", "B", "B", "B", "B", "B", "B", "Re", "Re", "Re", "Re", "B", "B", "B", "B", "B", "B", "B", "B", "Re", "Re", "Re", "Re", "B", "B", "B", "B", "B", "B", "B", "B", "Re", "Re", "Re", "Re", "B", "B", "B", "B", "B", "B", "B", "B", "Re", "Re", "Re", "Re", "B", "B", "B", "B", "B", "B", "B", "B", "Re", "Re", "Re", "Re", "B", "B", "B", "B", "B", "B", "B", "B", "Li", "Li", "Li", "Li", "Li", "Li", "Li", "Li", "Li", "Li", "Li", "Li", "Li", "Li", "Li", "Li", "Li", "Li", "Li", "Li", "Li", "Li", "Li", "Li", "Li", "Li", "Li", "Li", "Li", "Li", "Li", "Li", "Li", "Li", "Li", "Li", "Li", "Li", "Li", "Li"], "positions_angstrom": [[-5.793, -5.593, 5.502], [-2.896, -5.593, 5.502], [-5.793, -13.05, 5.502], [-2.896, -13.05, 5.502], [-5.793, -3.385, 5.5], [-2.896, -3.385, 5.5], [-5.793, -10.842, 5.5], [-2.896, -10.842, 5.5], [-5.793, -0.344, 5.502], [-2.896, -0.344, 5.502], [-5.793, -7.801, 5.502], [-2.896, -7.801, 5.502], [-4.345, -1.865, 6.213], [-1.448, -1.865, 6.213], [-4.345, -9.322, 6.213], [-7.242, -9.322, 6.213], [-4.345, -4.083, 6.113], [-1.447, -4.083, 6.113], [-4.345, -11.54, 6.113], [-7.242, -11.54, 6.113], [-4.345, -7.103, 6.113], [-1.447, -7.103, 6.113], [-4.345, -14.56, 6.113], [-7.242, -14.56, 6.113], [-4.346, -5.593, 7.865], [-1.448, -5.593, 7.865], [-4.346, -13.05, 7.865], [-7.243, -13.05, 7.865], [-4.346, -3.378, 7.872], [-1.448, -3.378, 7.872], [-4.346, -10.835, 7.872], [-7.243, -10.835, 7.872], [-4.346, -0.35, 7.872], [-1.448, -0.35, 7.872], [-4.346, -7.807, 7.872], [-7.243, -7.807, 7.872], [-5.794, -1.864, 8.704], [-2.897, -1.864, 8.704], [-5.794, -9.321, 8.704], [-2.897, -9.321, 8.704], [-5.794, -4.087, 8.704], [-2.897, -4.087, 8.704], [-5.794, -11.544, 8.704], [-2.897, -11.544, 8.704], [-5.794, -7.098, 8.704], [-2.897, -7.098, 8.704], [-5.794, -14.555, 8.704], [-2.897, -14.555, 8.704], [-5.794, -5.592, 10.432], [-2.897, -5.592, 10.432], [-5.794, -13.049, 10.412], [-2.896, -13.049, 10.412], [-5.792, -3.374, 10.389], [-2.896, -3.374, 10.388], [-5.795, -10.823, 10.38], [-2.898, -10.824, 10.38], [-5.792, -0.361, 10.379], [-2.895, -0.36, 10.379], [-5.795, -7.811, 10.389], [-2.898, -7.81, 10.389], [-4.342, -1.867, 11.226], [-1.446, -1.867, 11.226], [-4.347, -9.316, 11.227], [-7.245, -9.317, 11.226], [-4.343, -4.082, 11.236], [-1.446, -4.082, 11.235], [-4.346, -11.532, 11.206], [-7.244, -11.532, 11.206], [-4.347, -7.102, 11.236], [-1.45, -7.102, 11.236], [-4.344, -14.566, 11.205], [-7.241, -14.566, 11.205], [-4.344, -5.591, 12.957], [-1.448, -5.592, 12.955], [-4.345, -13.048, 12.872], [-7.242, -13.048, 12.873], [-4.339, -3.356, 12.93], [-1.443, -3.356, 12.929], [-4.349, -10.835, 12.913], [-7.247, -10.834, 12.912], [-4.338, -0.349, 12.911], [-1.443, -0.348, 12.912], [-4.349, -7.827, 12.93], [-7.246, -7.828, 12.93], [-5.788, -1.835, 13.619], [-2.889, -1.835, 13.631], [-5.798, -9.348, 13.623], [-2.902, -9.347, 13.632], [-5.788, -4.035, 13.676], [-2.888, -4.034, 13.672], [-5.798, -11.535, 13.595], [-2.9, -11.536, 13.595], [-5.799, -7.145, 13.675], [-2.901, -7.147, 13.67], [-5.789, -14.561, 13.596], [-2.891, -14.563, 13.593], [-7.251, -7.878, 15.34], [-4.379, -7.86, 15.347], [-8.685, -5.592, 15.399], [-7.26, -11.142, 15.291], [-10.152, -11.159, 15.289], [-10.108, -18.206, 15.362], [-7.23, -14.964, 15.292], [-10.124, -14.924, 15.287], [-8.699, -20.494, 15.427], [-13.014, -18.224, 15.339], [-8.953, -9.316, 17.445], [-6.753, -7.274, 18.041], [-4.096, -6.39, 18.007], [-8.758, -12.392, 17.917], [-5.98, -10.236, 17.788], [-11.359, -16.632, 17.472], [-8.54, -15.55, 17.9], [-5.786, -13.483, 17.892], [-10.562, -19.526, 18.023], [-7.906, -18.558, 18.023], [-7.85, -9.887, 20.343], [-5.243, -8.396, 20.343], [-8.43, -6.904, 20.343], [-7.271, -12.87, 20.343], [-10.458, -11.378, 20.343], [-9.299, -17.344, 20.343], [-6.691, -15.852, 20.343], [-9.878, -14.361, 20.343], [-8.719, -20.327, 20.343], [-11.906, -18.835, 20.343], [-9.444, -9.141, 22.8], [-6.836, -7.65, 22.8], [-4.229, -6.158, 22.8], [-8.864, -12.124, 22.8], [-6.257, -10.633, 22.8], [-10.892, -16.598, 22.8], [-8.285, -15.107, 22.8], [-5.677, -13.615, 22.8], [-10.313, -19.581, 22.8], [-7.705, -18.09, 22.8]]}, "work_of_adhesion_is_capped": "The calculated work to part is larger than the metal's own work of cohesion, so the work of adhesion is the latter. The work to part is the interface's, and a margin of under about 0.1 J/m² doesn't settle which would break first.", "notes_on_the_results": {"warnings": ["The first layer's atoms have moved sideways against one another by 1.1 Å in rms, so that layer has turned or rearranged under the rest of the film, and the results are for that structure. In PET-MAD this placing takes 2.70 J/m² to part, against a median of 2.62 for all 16."]}, "run_times": ["search of a film's placings with PET-MAD (136 atoms): 113 s on 16 vCPUs (AMD EPYC).", "r²SCAN+rVV10 relaxation of a slab, 5 runs (40 to 136 atoms): 32 to 343 s each on 16 vCPUs (Intel Xeon)."]}